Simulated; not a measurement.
{"formula": "MnAg3Au4", "space_group": "I4/mmm", "property": "magnetocrystalline anisotropy and orbital moments", "method": {"name": "r²SCAN with spin–orbit coupling, in the projected form, by second variation, summed by tetrahedra", "program": "dft", "known_error": "On 20 ferromagnetic metals in our tests, given their measured structures and orders, it had the measured easy direction for 16 and the anisotropy constant within a factor of two for 10, but another order can reverse its sign. r²SCAN has no unique form for spins that can tilt. On 60 random magnets with small cells, in the DFT code but with smearing, older PAW data and coarser k-meshes, the spin–orbit part in its multicollinear form, which we trust less, differed from the projected form's by a median of 21%, and had the other sign for 6. In the projected form, second variation came within 10% of self-consistent runs for 56 of the 58 of those that had both."}, "notes": ["With so heavy an element, second variation can be a third off a self-consistent result.", "The anisotropy is for 0 K, and includes the dipolar energy. We haven't tested the orbital moments against measurements.", "An element's sites are numbered as they come in the structure.", "The remaining notes are on the crystal's structure and ground state.", "r²SCAN can give a metal moments that are too large, or that the real one lacks, and can choose the wrong order."], "structure": {"cell": {"a": 4.117, "c": 16.193}, "sites": [["Mn", "2a", 0, 0, 0], ["Ag", "2b", 0, 0, 0.5], ["Ag", "4e", 0, 0, 0.2511], ["Au", "8g", 0, 0.5, 0.1215]], "relaxed_in": "r²SCAN", "starting_structure": "a calculated one from the Alexandria database"}, "values": {"anisotropy_constant_MJ_per_m3": -0.3, "anisotropy_energy_meV_per_magnetic_atom": -0.25, "easy_plane_at_right_angles_to": "c", "direction_is_clear_of_the_k_point_error": true, "field_that_turns_it_out_of_the_plane_T": 2.0, "spin_magnetisation_T": 0.38, "orbital_moments_μB": {"spins along c": {"Mn": 0.008, "Ag1": 0.004, "Au": 0.011}, "spins along a": {"Mn": -0.002, "Ag1": 0.004, "Au": 0.011}}}, "ground_state": {"method": "r²SCAN", "program": "dft", "energy_above_hull_meV_per_atom": 23, "magnetic_order": "ferromagnetic"}, "notes_on_the_results": {"notes": ["Spin–orbit coupling is added to the collinear state by second variation. In r²SCAN the spin moments within atomic spheres are Mn 4.34 μB.", "The spins lie in the plane at right angles to c. Along c they cost 0.254 meV per magnetic atom more, so K = −0.296 MJ/m³, to within about 0.099 from the k-points and how they are summed.", "In meV per magnetic atom, the energy along a less that along c is made of −0.200 from spin–orbit coupling in second variation with smearing, −0.002 from removing the smearing and −0.052 from the dipolar fields between the atoms (without a sample's shape). Half the change in each element's spin–orbit energy is Mn +0.028, Ag −0.092, Au −0.147. That splits what two elements cause together equally between them, and would add up to the first part if second order were exact.", "Orbital moments are means over a site's atoms, projected on orthogonalised (Löwdin) atomic orbitals, in second variation, and positive where parallel to the atom's spin.", "As a magnet it has no easy axis, and so no magnetic hardness.", "The dipolar part is summed over the spin density of the run without spin–orbit coupling. It leaves out each atom's field on itself, taking an atom to be all the points that lie nearest to it.", "In its projected form, r²SCAN sees the spin density only along the direction that is being tested, so a tilt of the spins away from that direction has no exchange field.", "The finest k-mesh has 13,122 points. The directions' energies are summed on it by tetrahedra, which have no smearing but converge more slowly with the k-mesh. The density, the spin and orbital moments and the elements' shares have a Gaussian smearing of 0.1 eV. The PAW data and the cutoff, of 528 eV, are the defaults of the DFT code."]}, "run_times": {"this_property": ["r²SCAN single point (8 atoms, 486 k-points, spin-polarised): 52 s on 4 vCPUs (Intel Xeon).", "NumPy and SciPy, dipolar sum over the spin density: 7 s on 4 vCPUs (Intel Xeon).", "r²SCAN single point with force-theorem magnetic anisotropy, continued from the converged state, 2 runs (8 atoms, 486 k-points, spin-polarised): 8.4 min (3,888-point k-mesh for the non-self-consistent bands) and 19 min (13,122-point k-mesh for the non-self-consistent bands) on 4 vCPUs (Intel Xeon).", "Together these used 1.9 vCPU-hours."]}}